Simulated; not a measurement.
{"series": "Knocking Ge, kicked with one shared ligand, off bare Ge(100), with buckled dimers (p(2×2)), along the normal, after a modification (added O)", "what_changes": "the coverage, and with it the site", "about": "These values are gathered from the members' own records, and the series may have further members that aren't given here. A pair of members is compared in the methods that have both. The methods disagree on it if two put it in opposite orders, each by more than any stated margin, and it's otherwise too close to tell if one is within that margin. Signs are counted likewise. A percentage is null where the mean size is within the margin. Agreement between methods doesn't show that they're right.", "quantities": [{"quantity": "the least kick that takes it off, in eV", "methods_and_checks": ["Molecular dynamics in r²SCAN in VASP, on few k-points, with each threshold found to within 3%. Where surfaces are compared, each has one site, chosen for its few bonds to the host, and beside a foreign atom if any is. It needn't be the easiest site. A group's atoms all get the same velocity, and the threshold for a recoil of just one of them could be quite different. A sample was searched again in other functionals. Three thresholds in r²SCAN were checked against electron-beam damage. A threshold's largest part is the energy to free an atom, which was checked by 24 elements' cohesive energies, without zero-point or spin–orbit terms. In r²SCAN those are a mean of 0.36 eV (6%) off, and the differences between elements 0.51 eV (25%), of which 94% have the right sign. The three thresholds meet the marks that were set beforehand, but those differences miss theirs, of 20%, so a comparison between elemental solids is rough."], "members": [{"member": "1 in the cell, or 0.8 per nm²: GeO from atom 65, with 3 bonds to Ge", "note": "After a weaker kick it comes back while moving fast sideways, and might then bounce off.", "r²SCAN": 5.22}, {"member": "2 in the cell, or 1.6 per nm²: GeO from atom 70, with 5 bonds to Ge and O", "note": "Its own record lists doubts.", "r²SCAN": 6.5}, {"member": "8 in the cell, or 6.3 per nm²: GeO from atom 63, with 2 bonds to Ge and O", "r²SCAN": 6.84}, {"member": "24 in the cell, or 18.8 per nm²: GeO from atom 50, with 4 bonds to Ge and O", "note": "GeO₂ leaves.", "r²SCAN": 17.7}]}, {"quantity": "the frozen removal energy, in eV", "methods_and_checks": ["In VASP, on few k-points. The energy to take the kicked atoms far away with every atom frozen, theirs and the slab's, as single points on the r²SCAN structure. The slab and the free atoms are each neutral, and each the lowest that a few starting spins led to. The other methods start from r²SCAN's electronic states, and only rVV10 has long-range dispersion. Nothing relaxes, so it's more than a desorption energy. It can't be measured."], "members": [{"member": "1 in the cell, or 0.8 per nm²: GeO from atom 65, with 3 bonds to Ge", "r²SCAN": 4.45, "r²SCAN+rVV10": 4.63, "PBEsol": 4.2, "RPBE": 3.23, "HSE06": 4.62}, {"member": "2 in the cell, or 1.6 per nm²: GeO from atom 70, with 5 bonds to Ge and O", "note": "Its own record lists doubts.", "r²SCAN": 5.37, "r²SCAN+rVV10": 5.59, "PBEsol": 5.11, "RPBE": 3.76, "HSE06": 5.62}, {"member": "8 in the cell, or 6.3 per nm²: GeO from atom 63, with 2 bonds to Ge and O", "r²SCAN": 5.75, "r²SCAN+rVV10": 5.9, "PBEsol": 5.32, "RPBE": 4.43, "HSE06": 5.92}, {"member": "24 in the cell, or 18.8 per nm²: GeO from atom 50, with 4 bonds to Ge and O", "r²SCAN": 11.24, "r²SCAN+rVV10": 11.45, "PBEsol": 10.87, "RPBE": 9.07, "HSE06": 11.44}], "agreement": {"margin": 0.1, "all methods": {"on_each_member's_sign": {"agree": 4, "disagree": 0}, "on_each_pair's_order": {"agree": 6, "disagree": 0}}, "r²SCAN+rVV10 against r²SCAN": {"on_each_member's_sign": {"agree": 4, "disagree": 0}, "on_each_pair's_order": {"agree": 6, "disagree": 0}, "mean_difference": 0.19, "mean_absolute_difference_as_percent_of_the_mean_size": 2.8, "mean_absolute_difference_in_changes_between_members_as_percent_of_their_mean_size": 1.2}, "PBEsol against r²SCAN": {"on_each_member's_sign": {"agree": 4, "disagree": 0}, "on_each_pair's_order": {"agree": 6, "disagree": 0}, "mean_difference": -0.328, "mean_absolute_difference_as_percent_of_the_mean_size": 4.9, "mean_absolute_difference_in_changes_between_members_as_percent_of_their_mean_size": 3.1}, "RPBE against r²SCAN": {"on_each_member's_sign": {"agree": 4, "disagree": 0}, "on_each_pair's_order": {"agree": 6, "disagree": 0}, "mean_difference": -1.58, "mean_absolute_difference_as_percent_of_the_mean_size": 23.6, "mean_absolute_difference_in_changes_between_members_as_percent_of_their_mean_size": 15.1}, "HSE06 against r²SCAN": {"on_each_member's_sign": {"agree": 4, "disagree": 0}, "on_each_pair's_order": {"agree": 6, "disagree": 0}, "mean_difference": 0.197, "mean_absolute_difference_as_percent_of_the_mean_size": 2.9, "mean_absolute_difference_in_changes_between_members_as_percent_of_their_mean_size": 1.3}}}]}